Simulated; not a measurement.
{"formula": "Zr3Zn4Ga2", "space_group": "C2/m", "property": "electric field gradients and quadrupole couplings", "method": {"name": "r²SCAN", "program": "dft", "known_error": "In our tests on 74 crystals, 83 quadrupole couplings of various elements lay typically 10% from the measured ones, and within 25% four times in five, though small ones can be far off."}, "notes": ["The gradients are for atoms at rest. Vzz is the tensor's principal value of largest size. A coupling is the size of eQVzz/h, for the isotope's tabulated quadrupole moment Q (Stone, IAEA, INDC(NDS)-0833, 2021). A site's number counts its element's sites in the structure's order."], "caution": "Some of these results are doubtful; see the notes after them.", "values": {"sites": {"Zr1": {"Vzz_1e21_V_per_m2": -10.5, "asymmetry": 0.07, "isotope": "91Zr", "quadrupole_coupling_size_MHz": 44.8, "highest_NQR_line_MHz": 13.4}, "Zr2": {"Vzz_1e21_V_per_m2": -10.6, "asymmetry": 0.04, "isotope": "91Zr", "quadrupole_coupling_size_MHz": 45.0, "highest_NQR_line_MHz": 13.5}, "Zn1": {"Vzz_1e21_V_per_m2": 3.72, "asymmetry": 0.48, "isotope": "67Zn", "quadrupole_coupling_size_MHz": 11.0, "highest_NQR_line_MHz": 3.16}, "Zn2": {"Vzz_1e21_V_per_m2": 4.58, "asymmetry": 0.43, "isotope": "67Zn", "quadrupole_coupling_size_MHz": 13.5, "highest_NQR_line_MHz": 3.91}, "Ga": {"Vzz_1e21_V_per_m2": 4.94, "asymmetry": 0.02, "Vzz_axis": "at 88° to its shortest bond (to Zn)", "isotope": "69Ga", "quadrupole_coupling_size_MHz": 20.4, "highest_NQR_line_MHz": 10.2}}}, "structure": {"cell": {"a": 9.841, "b": 4.263, "c": 8.065, "beta": 114.91}, "sites": [["Zr", "2a", 0, 0, 0], ["Zr", "4i", 0.3319, 0, 0.3343], ["Zn", "4i", 0.0504, 0, 0.3859], ["Zn", "4i", 0.2751, 0, 0.9446], ["Ga", "4i", 0.3905, 0, 0.7246]], "relaxed_in": "r²SCAN", "starting_structure": "a calculated one from the Alexandria database"}, "ground_state": {"method": "r²SCAN", "program": "dft", "energy_above_hull_meV_per_atom": 0, "magnetic_order": "none"}, "notes_on_the_results": {"notes": ["By Löwdin's projections, Ga's p orbital along the axis of Vzz holds 1.01 electrons, and the two across it 1.06 each on average. These counts move charge from anions to cations, so they compare only between sites with like neighbours, and to about 0.03 electron. In our tests an imbalance of under 0.2 electron followed the gradient poorly.", "At Zr1, Zr2, Zn1 and Zn2, a coarser mesh of k-points may change the gradient by up to a quarter, or by 0.04 × 10²¹ V/m² where it is small."]}, "run_times": {"this_property": ["r²SCAN single point with electric field gradients, 2 runs (9 atoms): 20 s (1,323 k-points) and 37 s (2,800 k-points) on 16 vCPUs (AMD EPYC).", "r²SCAN single point (9 atoms, 576 k-points): 14 s on 16 vCPUs (AMD EPYC).", "Together these used 19 vCPU-minutes."]}}